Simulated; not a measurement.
{"formula": "BiMg2FeO6", "space_group": "R3", "property": "band gap", "method": {"name": "HSE06, without phonons or spin–orbit coupling, but for the values that name the coupling", "program": "dft", "known_error": "In our tests on 44 magnetic insulators of 3d metals, HSE06 missed the measured gap, mostly an edge of absorption, by 0.7 eV on average, and was usually too wide."}, "notes": ["Whether the gap is direct is judged in the zone of the magnetic cell, which is twice as large as the crystal's primitive cell and folds its bands.", "Excitations within a partly filled d shell can absorb light far below this gap.", "That is with the moments along c, and is only an estimate, since a magnet's band edges may be other states in the two methods.", "The remaining notes are on the crystal's structure and ground state.", "r²SCAN+U can choose the wrong magnetic order, or give one to a crystal that really has none."], "structure": {"cell": {"a": 5.235, "c": 14.054}, "sites": [["Bi", "3a", 0, 0, 0], ["Mg", "3a", 0, 0, 0.2082], ["Mg", "3a", 0, 0, 0.7088], ["Fe", "3a", 0, 0, 0.4973], ["O", "9b", 0.0091, 0.6986, 0.1042], ["O", "9b", 0.0391, 0.3707, 0.2687]], "relaxed_in": "r²SCAN+U (U = 2.5 eV on Fe)", "starting_structure": "a calculated one from the Alexandria database"}, "values": {"band_gap_eV": 2.6, "gap_type": "direct", "least_direct_gap_eV": 2.6, "band_gap_with_spin_orbit_eV": 2.62, "sizes_of_the_largest_moments_within_atomic_spheres_μB": {"Fe": 4.01, "O": 0.11}}, "ground_state": {"method": "r²SCAN+U", "program": "dft", "energy_above_hull_meV_per_atom": 21, "band_gap_eV": 1.71, "band_gap_with_spin_orbit_eV": 1.73, "magnetic_order": "antiferromagnetic"}, "notes_on_the_results": {"notes": ["The gap with spin–orbit coupling is HSE06's, plus the 0.02 eV that the coupling adds to the gap in r²SCAN+U on this structure."]}, "run_times": {"this_property": ["HSE06 single point with band energies (20 atoms, 32 k-points, bands at 1 k-point, spin-polarised): 58 s on 16 vCPUs (AMD EPYC)."]}}